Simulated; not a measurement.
{"material": "amorphous LuNbO₄ on 4H-SiC", "family": "amorphous insulators on GaN and silicon carbide", "design": {"channel": "4H-SiC", "host": "Nb", "guest": "Lu", "share": 0.5, "nitrogen": 0}, "what": "one cell of amorphous LuNbO₄", "formula": "Lu17Nb17O68", "method": "Quenched from the melt with the learned potential PET-MAD, which also gave the vibrations, and relaxed with its cell in r²SCAN (our DFT code). The gap with vibrations is from one snapshot, so its difference from the gap at rest is noisy. A gap is at Γ. It passes over one filled level for every 20 anions, and up to as many empty ones that are spread over fewer than ten atoms. Our DFT code is version 0.2.0, and VASP is version 6.6.1, in our patched build r10. PET-MAD gives forces in two ways, as the gradient of its energy and by a quicker direct prediction, which needn't agree with it. This cell was quenched with the gradient, and the glasses in the method's own check against measurements with the direct forces. The optical permittivity is from r²SCAN in VASP.", "check_against_measurements": {"summary": "Barriers for holes were compared with 18 photoemission values from three groups, mostly of simple oxides on GaN. A change of insulator within one group's values was 0.63 eV off, against 1.03 eV for predicting no change, but among the metal oxides alone it was hardly better than predicting no change. Barriers for electrons failed the same check (1.6 eV off, no better than no change), and oxynitrides, the interface's own dipole and the other properties are unchecked.", "properties": {"barrier for holes": {"bar": "missed, with an error in a change of 0.63 eV, where 0.5 was allowed and predicting no change gives 1.03", "least_change_taken_as_resolved": "0.65 eV"}}, "failed": {"barrier for electrons": "an error in a change of 1.63 eV, against a bar of 0.50 and 1.60 for predicting no change"}}, "known_limit": "Against 12 measured cases on GaN and SiC, ten of this method's conduction edges were within about 0.8 eV, as often high as low. MgO's was about 3 eV too low, and that of an oxide of Al and Ti 1.5 eV too high. So a change in the barrier for electrons between insulators was no better than predicting none.", "caveats": ["By our own rule, a cell is partly crystallised if its cations' strongest Bragg peak is over half a perfect crystal's. Glassy ones have 0.15 to 0.4 of it, and some lie between.", "The hybrid's gaps of these glasses can miss those of real films by about 2 eV either way. Silica's is 9.9 eV against a measured 8.9 (Afanas'ev and Stesmans, 2000), and MgO's barriers on GaN are 2.3 eV for holes and 0.1 for electrons, against a measured 1.2 and 2.8 (Supardan and colleagues, 2019)."], "quench_ps": 14.1, "partly_crystallised": false, "density_g_cm3": 6.405, "optical_permittivity_zz": 3.872, "gap_ev": {"r2scan": 3.506, "hse06": 4.651, "dielectric_dependent_pbe0": 5.497, "dielectric_dependent_pbe0_with_vibrations": 5.42}, "cations": {"Lu": {"anions_around": 6.588, "median_bond_angstrom": 2.245}, "Nb": {"anions_around": 5.824, "median_bond_angstrom": 1.955}}, "largest_force_left_ev_angstrom": 0.029, "structure_from_learned_potential": {"lattice_angstrom": [[11.383, 0.0, 0.0], [0.0, 11.383, 0.0], [0.0, 0.0, 11.383]], "sites_fractional": [["Lu", 0.2147, 0.9756, 0.7109], ["O", 0.4797, 0.5419, 0.8473], ["Nb", 0.1524, 0.3591, 0.7124], ["O", 0.4505, 0.8386, 0.6047], ["Nb", 0.9921, 0.9592, 0.9365], ["O", 0.5665, 0.4143, 0.5431], ["O", 0.647, 0.0053, 0.9743], ["Nb", 0.2775, 0.4927, 0.436], ["O", 0.863, 0.0737, 0.9374], ["O", 0.9304, 0.3091, 0.1444], ["O", 0.3507, 0.0686, 0.8063], ["Lu", 0.0463, 0.1469, 0.2301], ["O", 0.9596, 0.1443, 0.4407], ["O", 0.6508, 0.8316, 0.7684], ["O", 0.4145, 0.8642, 0.3678], ["Nb", 0.9485, 0.8359, 0.5455], ["Nb", 0.3056, 0.2744, 0.2], ["Nb", 0.9418, 0.6506, 0.0143], ["Lu", 0.4851, 0.6868, 0.3561], ["Lu", 0.6384, 0.6398, 0.8617], ["O", 0.0111, 0.6948, 0.6091], ["O", 0.1998, 0.7904, 0.7325], ["O", 0.617, 0.6277, 0.6653], ["O", 0.6135, 0.1201, 0.7477], ["O", 0.1521, 0.2239, 0.0927], ["O", 0.4784, 0.3023, 0.1766], ["O", 0.6086, 0.757, 0.2308], ["O", 0.8113, 0.6843, 0.9353], ["O", 0.3149, 0.311, 0.7651], ["Lu", 0.6919, 0.2777, 0.6416], ["O", 0.2777, 0.4061, 0.1043], ["Nb", 0.6115, 0.8206, 0.6099], ["Nb", 0.8179, 0.2522, 0.3489], ["Lu", 0.2785, 0.1956, 0.4888], ["O", 0.4403, 0.1731, 0.5904], ["O", 0.6948, 0.2349, 0.4575], ["O", 0.7101, 0.3256, 0.2495], ["Lu", 0.0334, 0.8543, 0.2067], ["Lu", 0.4685, 0.4315, 0.994], ["O", 0.549, 0.3357, 0.7492], ["Lu", 0.5555, 0.3477, 0.3554], ["O", 0.7704, 0.5229, 0.1817], ["O", 0.2542, 0.3748, 0.5597], ["Lu", 0.069, 0.3871, 0.0433], ["O", 0.0455, 0.4905, 0.6944], ["O", 0.8437, 0.1445, 0.6773], ["O", 0.4411, 0.2415, 0.9373], ["O", 0.2892, 0.0051, 0.5432], ["Nb", 0.9861, 0.1453, 0.5975], ["Nb", 0.1269, 0.646, 0.7388], ["O", 0.3384, 0.128, 0.1225], ["O", 0.0572, 0.638, 0.88], ["O", 0.0293, 0.8136, 0.0141], ["O", 0.3283, 0.5839, 0.2913], ["O", 0.363, 0.3575, 0.3614], ["Nb", 0.4641, 0.1884, 0.7571], ["O", 0.7974, 0.8578, 0.5861], ["O", 0.0152, 0.3108, 0.6029], ["O", 0.0366, 0.9703, 0.6007], ["Nb", 0.6082, 0.8652, 0.0957], ["Lu", 0.4285, 0.472, 0.6894], ["O", 0.3826, 0.5844, 0.5176], ["O", 0.1127, 0.316, 0.8684], ["O", 0.6467, 0.0437, 0.1937], ["O", 0.6564, 0.4524, 0.9878], ["O", 0.854, 0.1192, 0.2535], ["O", 0.632, 0.7217, 0.47], ["O", 0.7177, 0.2195, 0.055], ["Nb", 0.7871, 0.063, 0.1018], ["O", 0.8217, 0.5997, 0.4529], ["Lu", 0.2503, 0.1822, 0.9287], ["Lu", 0.7712, 0.6722, 0.2863], ["O", 0.2252, 0.7838, 0.178], ["Lu", 0.7441, 0.9971, 0.81], ["O", 0.9741, 0.0124, 0.1093], ["Lu", 0.5304, 0.134, 0.0742], ["O", 0.949, 0.8249, 0.3845], ["O", 0.1904, 0.2363, 0.3205], ["O", 0.1259, 0.5408, 0.4367], ["Nb", 0.6749, 0.547, 0.5287], ["O", 0.3827, 0.6072, 0.0522], ["O", 0.4598, 0.9392, 0.1061], ["Nb", 0.2572, 0.6251, 0.1432], ["O", 0.6033, 0.9749, 0.5299], ["O", 0.9181, 0.3684, 0.3873], ["O", 0.6051, 0.5324, 0.3625], ["O", 0.1106, 0.5673, 0.0934], ["O", 0.1429, 0.9924, 0.2707], ["O", 0.4022, 0.0965, 0.3632], ["O", 0.1284, 0.0336, 0.8803], ["Lu", 0.3204, 0.9605, 0.2291], ["O", 0.9233, 0.6946, 0.1747], ["O", 0.2471, 0.5294, 0.7387], ["Lu", 0.9581, 0.4901, 0.5253], ["O", 0.1558, 0.1661, 0.6546], ["O", 0.9084, 0.4784, 0.9957], ["O", 0.5777, 0.7554, 0.9868], ["Nb", 0.4423, 0.9818, 0.4823], ["O", 0.7821, 0.8883, 0.1093], ["O", 0.7836, 0.443, 0.61], ["Nb", 0.7797, 0.393, 0.0896], ["O", 0.9172, 0.8994, 0.8086]]}, "structure_after_r2scan": {"lattice_angstrom": [[11.442, -0.215, 0.057], [-0.215, 11.17, 0.253], [0.057, 0.253, 11.455]], "sites_fractional": [["Lu", 0.2042, 0.9793, 0.7231], ["O", 0.4814, 0.5454, 0.8386], ["Nb", 0.1526, 0.3564, 0.7153], ["O", 0.4609, 0.8317, 0.5986], ["Nb", 0.9891, 0.9516, 0.9482], ["O", 0.566, 0.4174, 0.5311], ["O", 0.6458, 0.003, 0.9757], ["Nb", 0.2793, 0.4921, 0.4337], ["O", 0.8627, 0.0688, 0.954], ["O", 0.9335, 0.3074, 0.1722], ["O", 0.3466, 0.0701, 0.8119], ["Lu", 0.045, 0.1311, 0.2427], ["O", 0.9593, 0.1566, 0.4313], ["O", 0.6608, 0.8357, 0.7611], ["O", 0.4165, 0.8679, 0.3738], ["Nb", 0.9573, 0.8358, 0.5503], ["Nb", 0.3046, 0.2708, 0.2066], ["Nb", 0.9267, 0.6337, 0.0363], ["Lu", 0.4821, 0.6927, 0.3618], ["Lu", 0.6449, 0.6436, 0.8518], ["O", 0.0051, 0.6878, 0.6219], ["O", 0.1808, 0.7909, 0.7468], ["O", 0.6295, 0.6309, 0.6582], ["O", 0.6122, 0.1221, 0.7544], ["O", 0.1508, 0.2171, 0.1023], ["O", 0.4783, 0.3074, 0.1738], ["O", 0.5893, 0.7508, 0.2178], ["O", 0.8183, 0.6797, 0.9343], ["O", 0.3185, 0.3132, 0.7672], ["Lu", 0.6818, 0.2709, 0.6184], ["O", 0.2758, 0.4061, 0.1075], ["Nb", 0.6235, 0.8263, 0.6022], ["Nb", 0.8315, 0.2719, 0.3243], ["Lu", 0.285, 0.1963, 0.4951], ["O", 0.4506, 0.1776, 0.5914], ["O", 0.6996, 0.2468, 0.4325], ["O", 0.7135, 0.3522, 0.2329], ["Lu", 0.0511, 0.8401, 0.2132], ["Lu", 0.4536, 0.4392, 0.9902], ["O", 0.5527, 0.341, 0.7391], ["Lu", 0.5608, 0.3538, 0.3457], ["O", 0.793, 0.5477, 0.1379], ["O", 0.2604, 0.3749, 0.5629], ["Lu", 0.0663, 0.3792, 0.0487], ["O", 0.0372, 0.4807, 0.7082], ["O", 0.8397, 0.1466, 0.6683], ["O", 0.4445, 0.2455, 0.9368], ["O", 0.2964, 0.0036, 0.5603], ["Nb", 0.9832, 0.1512, 0.5888], ["Nb", 0.1178, 0.636, 0.7572], ["O", 0.3407, 0.1287, 0.126], ["O", 0.0573, 0.612, 0.9025], ["O", 0.0236, 0.7994, 0.0163], ["O", 0.336, 0.5814, 0.2831], ["O", 0.3654, 0.3557, 0.3624], ["Nb", 0.4657, 0.1918, 0.7606], ["O", 0.8041, 0.8615, 0.5734], ["O", 0.0236, 0.3168, 0.5921], ["O", 0.0386, 0.9788, 0.6011], ["Nb", 0.5897, 0.86, 0.0815], ["Lu", 0.4282, 0.4751, 0.684], ["O", 0.3851, 0.5879, 0.5118], ["O", 0.1177, 0.3094, 0.8733], ["O", 0.6366, 0.036, 0.194], ["O", 0.6432, 0.4587, 0.9863], ["O", 0.8454, 0.1101, 0.2564], ["O", 0.6358, 0.7305, 0.4622], ["O", 0.7203, 0.222, 0.0505], ["Nb", 0.7848, 0.0439, 0.1159], ["O", 0.8249, 0.6104, 0.4438], ["Lu", 0.2525, 0.1796, 0.9378], ["Lu", 0.7581, 0.6728, 0.2713], ["O", 0.2305, 0.7804, 0.1771], ["Lu", 0.7488, 0.0063, 0.8135], ["O", 0.9729, 0.9942, 0.1231], ["Lu", 0.5327, 0.1386, 0.0735], ["O", 0.9799, 0.8311, 0.3954], ["O", 0.1901, 0.2316, 0.3283], ["O", 0.1316, 0.5423, 0.436], ["Nb", 0.6808, 0.5518, 0.5213], ["O", 0.3557, 0.6116, 0.0274], ["O", 0.4478, 0.9361, 0.0939], ["Nb", 0.2513, 0.6192, 0.1412], ["O", 0.6074, 0.9887, 0.5306], ["O", 0.9147, 0.388, 0.3908], ["O", 0.6163, 0.5422, 0.3512], ["O", 0.0975, 0.5557, 0.1184], ["O", 0.1532, 0.9869, 0.2779], ["O", 0.4008, 0.0997, 0.3674], ["O", 0.1291, 0.0303, 0.897], ["Lu", 0.3259, 0.9592, 0.2346], ["O", 0.9254, 0.7009, 0.192], ["O", 0.2427, 0.5278, 0.7385], ["Lu", 0.9597, 0.5013, 0.5304], ["O", 0.1513, 0.1695, 0.6603], ["O", 0.9035, 0.4495, 0.9824], ["O", 0.5705, 0.7491, 0.9743], ["Nb", 0.4445, 0.9841, 0.4905], ["O", 0.7678, 0.8733, 0.119], ["O", 0.7822, 0.4418, 0.604], ["Nb", 0.7666, 0.389, 0.068], ["O", 0.9169, 0.9089, 0.8136]]}, "run_times": ["r²SCAN and HSE06 on the channel's crystal in our DFT code (8 atoms): 8 s on 16 vCPUs (Intel Xeon).", "melt and quench of the insulator on the channel with PET-MAD, 10 runs (270 atoms): 638 to 2,855 s each on 16 vCPUs (AMD EPYC, Intel Xeon).", "r²SCAN relaxation of the stack in our DFT code, 10 runs (366 atoms): 293 to 807 s each on 16 vCPUs (AMD EPYC, Intel Xeon).", "melt, quench and vibrations of the glass with PET-MAD, on its energy's gradient, 6 runs (102 atoms): 3,139 to 3,248 s each on 4 vCPUs (Intel Xeon).", "r²SCAN relaxation of the glass in our DFT code, 6 runs (102 atoms): 180 to 1,176 s each on 16 vCPUs (AMD EPYC, Intel Xeon).", "levels of the glass in our DFT code, once with HSE06 and twice with dielectric-dependent PBE0, 6 runs (102 atoms): 627 to 1,296 s each on 16 vCPUs (AMD EPYC, Intel Xeon)."]}